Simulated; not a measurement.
{"formula": "IrZn4Ga", "space_group": "C2/c", "property": "Mössbauer parameters", "of": {"nucleus": "193Ir"}, "method": {"name": "r²SCAN", "program": "dft", "known_error": "These runs use's own PAW data, which differ from the ground state's."}, "notes": ["Spin–orbit coupling is left out, which can move the gradients at and beside Ir. In our tests it moved some heavy elements' by next to nothing, and Bi's in Bi₂Se₃ by over half."], "values": {"sites": {"Ir": {"isomer_shift_mm_per_s": -0.84, "quadrupole_splitting_mm_per_s": 1.24, "Vzz_1e21_V_per_m2": 7.99, "asymmetry": 0.19, "Vzz_axis": "at 77° to its shortest bond (to Ga)"}}}, "structure": {"cell": {"a": 5.001, "b": 14.301, "c": 4.859, "beta": 92.99}, "sites": [["Ir", "4e", 0, 0.1396, 0.25], ["Zn", "8f", 0.2371, 0.0253, 0.6146], ["Zn", "8f", 0.2473, 0.198, 0.7588], ["Ga", "4e", 0, 0.6314, 0.25]], "relaxed_in": "r²SCAN", "starting_structure": "a calculated one from the Alexandria database"}, "ground_state": {"method": "r²SCAN", "program": "dft", "energy_above_hull_meV_per_atom": 100, "magnetic_order": "none"}, "notes_on_the_results": {"notes": ["The parameters are for atoms at rest. Velocities are for the γ ray of 73 keV. The splitting has the sign of eQVzz, for the ground level's tabulated quadrupole moment Q of +751 mb (Stone, IAEA, INDC(NDS)-0833, 2021).", "By Löwdin's projections in the DFT code, Ir's d orbitals hold 8.47 electrons, and dxy + dx²−y² − (dxz + dyz)/2 − dz² is −0.09, with z along the axis of Vzz. These counts move charge from anions to cations, so they compare only between sites with like neighbours, and to about 0.03 electron. A positive imbalance makes Vzz more positive, but uneven p orbitals, which aren't counted, often outweigh it.", "The isomer shift is against Ir metal, from the density at the nucleus by a straight line that is fitted to the measured shifts of 7 sites. So few sites make the known error itself unsure, and five of them are complex ions, which we calculated in salts of our own choice."]}, "run_times": {"this_property": ["r²SCAN single point with electric field gradients (12 atoms, 1,080 k-points): 54 s on 4 vCPUs (Intel Xeon).", "r²SCAN single point with electric field gradients on a coarser k-mesh as a check (12 atoms, 525 k-points): 25 s on 4 vCPUs (AMD EPYC).", "r²SCAN single point (12 atoms, 525 k-points): 36 s on 16 vCPUs (Intel Xeon).", "Together these used 15 vCPU-minutes."]}}